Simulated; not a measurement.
{"formula": "SrLaZn", "space_group": "I4mm", "property": "magnetic ground state among collinear orders", "method": {"name": "r²SCAN", "program": "dft", "known_error": "On metals with no moment on V to Ni or in an f shell in our tests, it told rightly whether a magnet has a net moment or is an antiferromagnet in 4 of 7, gave moments to 7 of 18 that have no magnetic order, and made weak magnets' moments several times too large. Its competing phases and elements may have used any of our builds. Put on one zero, their energies agreed within 0.13 meV per atom in nine of ten, but about one magnetic run in fifty ended in another state."}, "notes": ["The moments are spins alone, and a site's is that within a sphere whose radius is about 0.4 of its atom's shortest bond."], "structure": {"cell": {"a": 3.821, "c": 14.088}, "sites": [["Sr", "2a", 0, 0, 0], ["La", "2a", 0, 0, 0.261], ["Zn", "2a", 0, 0, 0.644]], "relaxed_in": "r²SCAN", "starting_structure": "a calculated one from the Alexandria database"}, "values": {"magnetic_order": "antiferromagnetic", "kind_of_order_is_decided_in_this_method": true, "net_moment_μB_per_formula_unit": 0.0, "site_moments_μB": {"Sr": [0.01, -0.01], "La": [0.13, -0.13], "Zn": [0.03, -0.03]}}, "ground_state": {"method": "r²SCAN", "program": "dft", "energy_above_hull_meV_per_atom": null}, "notes_on_the_results": {"notes": ["Spins are parallel out to 5.40 Å, and opposed in all of the La–La pairs at 7.54 Å and in none at 7.64 Å. Each spin is spread over several atoms or lies between them. The spin density's absolute value adds up to 0.45 μB per formula unit, and the moments within atomic spheres, without their signs, to 0.17. The state that counts as parallel spins has a net moment of 0.24 μB per formula unit. DFT often gives a metal weak moments that the real one lacks, so this one's may not be real.", "This is the lowest state found from 11 collinear starts. With the full k-points, and relaxed only where that promised a gain, this state lies 3.7 meV per La below parallel spins. Relaxing this order promised next to no gain, so its structure is the one to which the parallel start relaxed."]}}